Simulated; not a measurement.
{"formula": "Cs2PbNiBr6", "space_group": "Fm-3m", "property": "magnetic ground state among collinear orders", "method": {"name": "r²SCAN+U+rVV10 (U = 2.4 eV on Ni)", "program": "dft", "known_error": "On oxides and halides with a U in our tests, it told rightly whether a magnet has a net moment or is an antiferromagnet in 158 of 184, missed measured ordered moments by 0.3 μB on average, and gave an order to 10 of 11 that really have none. Its competing phases and elements may have used any of our builds. Put on one zero, their energies agreed within 0.13 meV per atom in nine of ten, but about one magnetic run in fifty ended in another state."}, "notes": ["The moments are spins alone, and a site's is that within a sphere whose radius is about 0.4 of its atom's shortest bond.", "The values with spin–orbit coupling rest on a further run, with no atom moved and the spins started along c. All the others leave it out.", "In our tests on five chlorides and bromides, the gap in r²SCAN with a U was up to 1.5 eV too narrow.", "With spin–orbit coupling a gap in r²SCAN+U+rVV10 is usually too narrow, so it needn't be nearer the real one than the gap without."], "caution": "Some of these results are doubtful; see the notes after them.", "structure": {"cell": {"a": 11.022}, "sites": [["Cs", "8c", 0.25, 0.25, 0.25], ["Pb", "4a", 0, 0, 0], ["Ni", "4b", 0.5, 0.5, 0.5], ["Br", "24e", 0.2674, 0, 0]], "relaxed_in": "r²SCAN+U+rVV10 (U = 2.4 eV on Ni)", "starting_structure": "a calculated one from the Alexandria database"}, "values": {"magnetic_order": "antiferromagnetic", "kind_of_order_is_decided_in_this_method": true, "net_moment_μB_per_formula_unit": 0.0, "site_moments_μB": {"Ni": [1.62, -1.62]}, "with_spin_orbit": {"sizes_of_spin_moments_μB": {"Ni": 1.6}}, "without_it_on_the_same_k_points": {"sizes_of_spin_moments_μB": {"Ni": 1.61}}, "list_of_orders": [{"order": "the ground state's order (spins opposed in half of the Ni–Ni pairs at 7.79 Å)", "energy_meV_per_magnetic_atom": -40}, {"order": "spins opposed in 2/3 of the Ni–Ni pairs at 7.79 Å", "energy_meV_per_magnetic_atom": -2.5}, {"order": "parallel spins", "energy_meV_per_magnetic_atom": 0}, {"order": "no moments", "energy_meV_per_magnetic_atom": 1620}]}, "ground_state": {"method": "r²SCAN+U+rVV10", "program": "dft", "energy_above_hull_meV_per_atom": 34}, "notes_on_the_results": {"notes": ["By their coarse meshes of k-points, the list's energies can be several meV off.", "Spins are opposed in half of the Ni–Ni pairs at 7.79 Å and in all at 11.02 Å. The spins form alternating (111) layers, 6.4 Å apart. With its spins parallel, the net moment is 2.00 μB per formula unit, which counts the spin outside the spheres too.", "This is the lowest state found from four collinear starts. The list's distances and energies, per Ni, are from rougher runs with fewer k-points, on the structure relaxed from parallel spins. With the full k-points, and relaxed only where that promised a gain, this state lies 22 meV per Ni below parallel spins. Relaxing this order promised next to no gain, so its structure is the one to which the parallel start relaxed. In the list, the state at +1620 is a metal."]}}